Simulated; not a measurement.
{"formula": "Sn2ClF3", "space_group": "P2_13", "property": "refractive index and optical absorption", "method": {"name": "r²SCAN by independent particles, moved to HSE06's gap, without excitons, local fields, phonons or spin–orbit coupling", "program": "dft", "known_error": "In our tests on 54 crystals with direct gaps over 1.2 eV, it missed the refractive index measured below the gap by 3% on average, while Abbe numbers were about a quarter too high, and absorption near the edge was often only half the measured."}, "notes": ["The onsets rest on HSE06's gap, which is too narrow in such halides, and leave out excitons, which lower a real edge and so take back part of that error. In our tests on five, that gap lay from 1.5 eV under the measured edge of absorption to 0.3 above it.", "The remaining notes are on the crystal's structure and ground state.", "The gap of a halide in r²SCAN is typically 25 to 35% too narrow, by our tests."], "caution": "Some of these results are doubtful; see the notes after them.", "values": {"refractive_index_at_long_wavelengths": 1.94, "electronic_permittivity": 3.77, "refractive_index_at_589_nm": 2.01, "abbe_number": 19, "onset_of_direct_absorption_at_1_per_μm_eV": 4.57, "onset_above_band_gap_eV": 0.01, "onset_of_direct_absorption_at_10_per_μm_eV": 4.68, "direct_absorption_at_589_nm_per_μm": 0, "efficiency_of_an_ideal_solar_cell_0.5_μm_thick_by_direct_absorption_percent": 0.0}, "structure": {"cell": {"a": 7.828}, "sites": [["Sn", "4a", 0.0994, 0.0994, 0.0994], ["Sn", "4a", 0.4328, 0.4328, 0.4328], ["Cl", "4a", 0.7608, 0.7608, 0.7608], ["F", "12b", 0.1168, 0.1243, 0.3687]], "relaxed_in": "r²SCAN", "starting_structure": "a measured one from the Crystallography Open Database"}, "ground_state": {"method": "r²SCAN", "program": "dft", "energy_above_hull_meV_per_atom": 0, "magnetic_order": "none"}, "notes_on_the_results": {"notes": ["Every transition is moved up by 0.55 eV, which makes the least direct gap 4.57 eV, as in HSE06. That is also its band gap, to within 0.02 eV.", "The transition across r²SCAN's least direct gap, at Γ, is allowed: its Kane energy 2|p|²/m is 2.26 eV, as a mean over polarisations. Several states lie at each end, and the Kane energy is summed over those at one end.", "Up to 12 eV, the mean ε₂, smoothed by 0.1 eV, has peaks of 7.1 at 5.6 eV and 5.4 at 6.5 eV.", "Spin–orbit coupling, which is left out, narrows the least direct gap by 0.06 eV, and may move the onsets by as much.", "The remaining notes are on the crystal's structure and ground state.", "The crystal's relaxation began in space group P2_12_12_1 with 24 atoms in the primitive cell, and ended within 0.03 Å of the higher symmetry of space group P2_13.", "Learned potentials relaxed some other structures of this formula and put them higher, and DFT didn't calculate them, so one may still be lower."]}, "run_times": {"this_property": ["HSE06 single point with band energies (24 atoms, 3×3×3 k-mesh, bands at 9 k-points): 1.9 min on 16 vCPUs (AMD EPYC).", "r²SCAN single point with independent-particle optics, 2 runs (24 atoms, 36 k-points): 70 s (1 k-point for the optics, 49 empty bands) and 16 min (92 empty bands, k·p interpolation between the k-points) on 4 vCPUs (AMD EPYC).", "Together these used 99 vCPU-minutes."]}}